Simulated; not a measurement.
{"formula": "Sr2MoO4", "space_group": "Immm", "property": "core-level binding energy in X-ray photoemission", "of": {"line": "Sr 3d5/2"}, "method": {"name": "r²SCAN+U (U = 2.7 eV on Mo) without the valence electrons' spin–orbit coupling, with a core electron lifted to the Fermi level on one atom in a supercell of 42 atoms, and the valence electrons relaxed (ΔSCF)", "program": "dft", "known_error": "We have set no line with a U against a measurement. Without one, r²SCAN's own energies in crystals with a gap were usually too high, by up to 1.3 eV for a 1s line and 3.8 for others."}, "notes": ["The spins were started in the crystal's antiferromagnetic order.", "The energies are the calculation's own, with no measured line to set their scale. In the supercell, the DFT code's search for a lower state of the electrons was off. Satellites, vibrations and surfaces are left out.", "The remaining notes are on the crystal's structure and ground state.", "r²SCAN+U can choose the wrong magnetic order, or give one to a crystal that really has none.", "With a U, an order of the d orbitals can distort a crystal far more than it really does."], "caution": "Some of these results are doubtful; see the notes after them.", "structure": {"cell": {"a": 3.89, "b": 4.021, "c": 12.801}, "sites": [["Sr", "4i", 0, 0, 0.352], ["Mo", "2a", 0, 0, 0], ["O", "2b", 0, 0.5, 0.5], ["O", "2d", 0.5, 0, 0.5], ["O", "4i", 0, 0, 0.1632]], "relaxed_in": "r²SCAN+U (U = 2.7 eV on Mo)", "starting_structure": "a calculated one from the Materials Project"}, "values": {"binding_energy_from_the_fermi_level_eV": 133.42, "counted_from": "the Fermi level"}, "ground_state": {"method": "r²SCAN+U", "program": "dft", "energy_above_hull_meV_per_atom": 6, "magnetic_order": "antiferromagnetic", "kind_of_order_is_decided_in_this_method": false}, "notes_on_the_results": {"notes": ["The crystal has few states at the Fermi level, so the lifted electron may raise that level in the supercell, and the energy with it. In r²SCAN such crystals' lines lay up to 0.8 eV above those with the electron taken out.", "A magnetic oxide or halide that has no gap here may be a false metal, whose orbitals can rearrange throughout the supercell once the hole lowers the symmetry, and so make the hole too cheap. A cell of 14 atoms gives the same cost within 0.3 eV, which shows no sign of such a rearrangement. It doesn't tell whether the real crystal has a gap.", "The remaining notes are on the crystal's structure and ground state.", "The crystal's relaxation began in space group I4/mmm with 7 atoms in the primitive cell, and didn't keep that symmetry.", "The magnetic order is undecided, since the states that were compared may fill their orbitals differently.", "Against the structure on which the magnetic orders were first compared, the lowest one's relaxation strains the crystal by up to 1.7%.", "The crystal comes out as a metal with its U, which suits insulators: a U favours moments, and an order of charges or orbitals that would open a gap can be missed."]}, "run_times": {"this_property": ["r²SCAN+U single point, 2 runs (14 atoms, spin-polarised): 8 s (135 k-points) and 9 s (120 k-points) on 16 vCPUs (AMD EPYC).", "r²SCAN+U ΔSCF core-level binding energy from a ground state and a core-hole run, 2 runs (spin-polarised): 38 s (14 atoms, 120 k-points) and 3.5 min (42 atoms, 45 k-points) on 16 vCPUs (AMD EPYC).", "r²SCAN single point (14 atoms, 135 k-points, spin-polarised): 16 s on 16 vCPUs (AMD EPYC).", "r²SCAN ΔSCF core-level binding energy from a ground state and a core-hole run (42 atoms, 45 k-points, spin-polarised): 3.6 min on 16 vCPUs (AMD EPYC).", "Together these used 2.2 vCPU-hours."]}}